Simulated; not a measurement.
{"formula": "Tl4SeIF", "space_group": "P2_1/m", "property": "Bader charges", "method": {"name": "r²SCAN+rVV10, with Bader's analysis of the density", "program": "our DFT code", "known_error": "In our tests on over 100 crystals, our DFT code's and VASP's mean charges of an element differed by 0.01 e in the median, and by about 0.3 e at most, in perchlorates, where our DFT code's match a calculation with all the electrons."}, "notes": ["Sites are numbered by element in the order of the structure's list, and are given only where an element's atoms differ by 0.05 e or more.", "A Bader charge is not an oxidation state: in a salt it's usually smaller, and in an alloy it also counts how the atoms share the space.", "Our own script averages the atoms' charges, and gives any maximum of the density on a bond between two like atoms of a non-metal or metalloid to those atoms.", "The values leave out spin–orbit coupling.", "The remaining notes are on the crystal's structure and ground state.", "Without spin–orbit coupling, a narrow gap in r²SCAN+rVV10 of a compound of Sb, Te, Hg or Tl can be too wide as well as too narrow.", "With spin–orbit coupling a gap in r²SCAN+rVV10 is usually too narrow, so it needn't be nearer the real one than the gap without."], "structure": {"cell": {"a": 6.586, "b": 6.954, "c": 10.152, "beta": 113.86}, "sites": [["Tl", "2e", 0.1001, 0.25, 0.4403], ["Tl", "2e", 0.1425, 0.25, 0.875], ["Tl", "4f", 0.3977, 0.0129, 0.2652], ["Se", "2e", 0.73, 0.25, 0.5317], ["I", "2e", 0.7289, 0.25, 0.0808], ["F", "2e", 0.3296, 0.25, 0.7098]], "relaxed_in": "r²SCAN+rVV10", "starting_structure": "a calculated one from the Alexandria database"}, "values": {"mean_charges_e": {"Tl": 0.58, "Se": -0.93, "I": -0.61, "F": -0.79}, "charges_of_unlike_sites_e": {"Tl1": 0.57, "Tl2": 0.64, "Tl3": 0.56}, "mean_basin_volumes_Å3": {"Tl": 30.0, "Se": 33.0, "I": 45.3, "F": 14.3}}, "ground_state": {"method": "r²SCAN+rVV10", "program": "our DFT code", "energy_above_hull_meV_per_atom": 34, "magnetic_order": "none"}, "run_times": {"this_property": ["Our DFT code, r²SCAN+rVV10 single point with Bader charges (14 atoms, 90 k-points): 23 s on 16 vCPUs (Intel Xeon)."]}}